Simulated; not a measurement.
{"formula": "InGa3N4", "space_group": "P-43m", "property": "point defect", "of": {"defect": "N vacancy"}, "method": {"name": "r²SCAN supercell at one k-point, searched from several starting structures in PBEsol, corrected for its size, and set against HSE06's band edges", "program": "VASP 6.6.1, with our DFT code for the band edges and the permittivity, and pydefect 0.10.1 for the correction", "known_error": "Seven anion vacancies' levels were 0.6 eV from measured ones on average; formation energies were 0.5 eV off for Schottky and Frenkel pairs, nearly all in halides, and a like calculation of neutral oxygen vacancies was 0.8 eV off."}, "notes": ["The remaining notes are on the crystal's structure and ground state.", "The gap in r²SCAN is typically 20 to 30% too narrow, by our tests."], "caution": "Some of these results are doubtful; see the notes after them.", "structure": {"cell": {"a": 4.623}, "sites": [["In", "1a", 0, 0, 0], ["Ga", "3c", 0, 0.5, 0.5], ["N", "4e", 0.2645, 0.2645, 0.2645]], "relaxed_in": "r²SCAN", "starting_structure": "a calculated one from the Alexandria database"}, "values": {"host_band_gap_eV": 2.14, "stable_charges": [3, 2, 1, 0], "transition_levels": [{"charges": "+3/+2", "above_valence_band_eV": 0.15, "below_conduction_band_eV": 1.99}, {"charges": "+2/+1", "above_valence_band_eV": 0.29, "below_conduction_band_eV": 1.85}, {"charges": "+1/0", "above_valence_band_eV": 2.13, "below_conduction_band_eV": 0.02, "kind": "shallow donor"}], "formation_energy_with_fermi_level_at_valence_band_top_eV": {"+3": -0.15, "+2": 0.0, "+1": 0.29, "0": 2.42}, "formation_energy_with_fermi_level_in_mid_gap_eV": 1.36, "growth_for_these_energies": {"chemical_potentials_from_elements_at_0_K_eV": {"N": -0.2}, "in_equilibrium_with": ["the phases into which the crystal would decompose, in its place", "elemental In", "solid InN from the Materials Project"]}, "unpaired_electrons": {"+3": 0, "+2": 1, "+1": 0}, "capture_of_a_carrier": {"charge_before": 2, "captures": "electron", "zero_phonon_line_eV": 1.85, "relaxation_energy_eV": 0.65, "mean_phonon_energy_meV": 36, "huang_rhys_factor": 17.9, "classical_barrier_to_nonradiative_capture_eV": 0.55, "emission_peak_if_radiative_eV": 1.2, "emission_width_at_300_K_eV": 0.47}}, "ground_state": {"method": "r²SCAN", "program": "our DFT code", "energy_above_hull_meV_per_atom": 55, "magnetic_order": "none"}, "notes_on_the_results": {"notes": ["Charges from +3 to −1 were calculated, in a supercell of 72 atoms whose images lie 10.3 Å apart. There, at one mean-value k-point, away from Γ, VASP relaxed 13 defect structures with PBEsol, and then, with r²SCAN, the best at each charge that the defect held. A relaxation stops, often at its first step in the second functional, once it is predicted to gain under 4 meV more in the first or 8 meV in the second, and that gain is counted. One that runs out of steps may have up to 50 meV left. The size correction (after Kumagai and Oba) uses a static permittivity of 11.0.", "Aligned by the mean electrostatic potential, HSE06's valence-band top lies 0.53 eV below r²SCAN's, and its conduction-band bottom 0.24 eV above r²SCAN's, whose gap is 1.37 eV with the supercell's settings. Unless it is said below, a deep level stays put while those edges move, so its depth changes by that edge's shift.", "The level (+1/0) is shallow: no deeper state of its electron was found by a search that began in PBEsol, and a hydrogen-like model with a calculated band mass of 0.14 free-electron masses binds it by roughly 0.016 eV.", "At a charge of +3, its 3 nearest Ga (at first 1.97 Å away) move about 0.45 Å outwards, and its nearest In (at first 2.12 Å away) moves about 0.2 Å outwards. At a charge of +2, with one unpaired electron, its 3 nearest Ga (at first 1.97 Å away) move about 0.3 Å outwards, and its nearest In (at first 2.12 Å away) moves about 0.15 Å inwards. At a charge of +1, its 3 nearest Ga (at first 1.97 Å away) move about 0.15 Å outwards, and its nearest In (at first 2.12 Å away) moves about 0.35 Å inwards.", "By these energies the crystal can't form from N₂ at 1000 K and 1 bar (−1.03 eV for N), so, of the growths that its competing phases allow, the one that needs the least of that gas is taken, whether or not it is the best. These energies put the crystal 55 meV per atom above its competing phases of other formulas, so it is taken as level with them, which narrows the chemical potentials' range or fixes them.", "At a charge of +2 the defect can capture an electron from the conduction-band bottom, which frees 1.85 eV. The atoms then move, by 2.9 amu^½ Å in mass-weighted distance, and give 0.65 eV to phonons, so the emission peaks at 1.20 eV. Of that relaxation, 0.13 eV is the correction for the cell's size, mostly for the ions' polarisation beyond it. The motion and its forces are only those within the cell. By the forces that set off that motion, the phonons' mean energy is 36 meV, and so the Huang–Rhys factor is 18. That makes the band 0.36 eV wide at half its height in the cold, and 0.47 eV at 300 K. The two states' parabolas cross 0.55 eV up, which is the classical barrier to capture without light. Any error in HSE06's gap passes into these energies. Stiff modes rule the phonons' mean energy, so the Huang–Rhys factor is a lower bound. In our tests in GaN, this method's emission peaks were 0.15 to 0.9 eV too low.", "That near the valence-band top, and at so high a charge, (+3/+2) and (+2/+1) may not lie in the gap at all, given the error of the correction for the cell's size. No search was made for a distortion that traps its electron on the host's atoms, and one so light is taken to stay free.", "With the Fermi level at the valence-band top, the formation energy is 5.99 eV at a charge of −1. By these runs that charge is never stable, and in a larger cell the defect may not keep it.", "With the Fermi level less than 0.05 eV above the valence-band top its energy is below zero, so it would form until it had pushed the Fermi level back. No growth is in equilibrium with so unstable a crystal. Its own atoms' chemical potentials are on average 0.05 eV higher than those that are used, and one element's may be many times that, which would shift the formation energies, but not the levels.", "The level (+3/+2) lies inside r²SCAN's own valence band, and would leave the gap if it moved with that edge to HSE06's. The level (+2/+1) lies inside r²SCAN's own valence band, and would leave the gap if it moved with that edge to HSE06's. The charge +2 is stable by only 0.07 eV, which is within this method's error, so it may not be stable at all."]}, "run_times": {"this_property": ["Our DFT code, r²SCAN single point (8 atoms, 5×5×5 k-mesh): 5 s on 4 vCPUs (Intel Xeon Platinum 8375C).", "Our DFT code, HSE06 single point (8 atoms, 128 k-points): 11 s on 16 vCPUs (AMD EPYC).", "Our DFT code, r²SCAN single point with band energies (8 atoms, 256 k-points, bands at 4 k-points): 3 s on 4 vCPUs (Intel Xeon 6975P-C).", "Our DFT code, r²SCAN DFPT Γ-point phonons, permittivity and Born charges with their ground state (8 atoms, 256 k-points, further k-points of its own for the field's response): 55 s on 4 vCPUs (Intel Xeon 6975P-C).", "pydefect, finite-size charge corrections, 18 runs: 2 to 3 s each on 4 vCPUs, summing to 38 s.", "Its runs, timed or not, include those on the perfect crystal, and any on an element, but not those behind its hull of competing phases."]}}